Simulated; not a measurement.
{"formula": "MoFe2", "space_group": "P6_3/mmc", "property": "relaxed structure and formation energy", "method": {"name": "r²SCAN", "program": "dft", "known_error": "On magnetic metals in our tests, it missed measured formation enthalpies by 0.08 eV per atom and volumes by 2% on average. Its competing phases and elements may have used one too. Put on one zero, their energies agreed within 0.13 meV per atom in nine of ten, but about one magnetic run in fifty ended in another state."}, "notes": ["A learned potential took the relaxation's first steps, and DFT finished it. No distortion of lower symmetry was looked for, except any that an order of spins or orbitals brings, so the crystal may be unstable against one.", "The hull is built from a list of measured and predicted phases of these elements, in the same method. Most of those were relaxed by a learned potential and then loosely by DFT, which in a few left the potential's cell as it was.", "In our tests the cohesive energies of 22 transition metals missed by 0.4 eV per atom on average, and a compound carries its elements' errors in proportion.", "The states at the Fermi level are averaged over about 0.1 eV.", "A label such as Fe1 counts that element's sites, in the structure's order.", "The formation energy is relative to bcc Mo and ferromagnetic bcc Fe.", "Our list of phases has no other structure of this formula, so none was compared.", "r²SCAN puts the magnetic metals Cr, Fe and Co too low in energy beside many of their compounds, so one that has been made can seem unstable, most of all where that element is among its competing phases. In our tests, the formation energies of CoSb, Co₂P, Zr₂Co, HfCo₂, FeGe, FeSi and Cr₃Si lay about 0.1 to 0.2 eV per atom above measured ones, but those of Pt's alloys with Cr or Fe (CrPt₃, FePt, FePt₃ and Fe₃Pt) lay about as far below.", "r²SCAN can give a metal moments that are too large, or that the real one lacks, and can choose the wrong order."], "values": {"formation_energy_eV_per_atom": 0.141, "energy_above_hull_meV_per_atom": 141, "cohesive_energy_eV_per_atom": 4.85, "band_gap_eV": 0.0, "states_at_fermi_level_per_eV_per_atom": 0.7, "unenhanced_sommerfeld_coefficient_mJ_per_K2_per_mol_of_atoms": 1.64, "density_g_per_cm3": 8.81, "volume_Å3_per_atom": 13.04, "magnetic_order": "ferromagnetic", "kind_of_order_is_decided_in_this_method": true, "net_moment_μB_per_formula_unit": 5.36, "dimensions_of_bonding": 3, "is_polar": false, "nearest_neighbours_Å": {"Fe–Fe": 2.36, "Mo–Fe": 2.79}, "neighbours": {"Mo": "12 Fe (3 at 2.79, 3 at 2.81 and 6 at 2.82 Å) and 4 Mo (3 at 2.93 and 1 at 2.96 Å)", "Fe1": "6 Fe at 2.41 Å and 6 Mo at 2.81 Å [icosahedron]", "Fe2": "6 Fe (2 at 2.36, 2 at 2.41 and 2 at 2.44 Å) and 6 Mo (2 at 2.79 and 4 at 2.82 Å) [icosahedron]"}, "lowest_mixture_of_other_formulas": [{"formula": "Fe", "share_of_atoms": 0.667}, {"formula": "Mo", "share_of_atoms": 0.333}], "energy_above_that_mixture_meV_per_atom": 141}, "structure": {"cell": {"a": 4.804, "c": 7.828}, "sites": [["Mo", "4f", "1/3", "2/3", 0.0607], ["Fe", "2a", 0, 0, 0], ["Fe", "6h", 0.8304, 0.6608, 0.25]], "relaxed_in": "r²SCAN", "before_relaxation": {"source": "a calculated one from the Materials Project", "space_group": "P6_3/mmc", "cell": {"a": 4.662, "c": 7.945}, "sites": [["Mo", "4f", "1/3", "2/3", 0.0681], ["Fe", "2a", 0, 0, 0], ["Fe", "6h", 0.8294, 0.6588, 0.25]]}}, "notes_on_the_results": {"notes": ["The relaxed crystal is itself among the listed phases, one from the Materials Project, and the Materials Project or the COD lists a sample in its space group."]}, "run_times": {"relaxation_and_ground_state": ["r²SCAN single point, 5 runs (12 atoms): from 9 s (75 k-points, spin-polarised) to 27 s (320 k-points, spin-polarised, light settings) on 4 vCPUs (AMD EPYC), summing to 78 s.", "r²SCAN single point, 9 runs (spin-polarised): from 12 s (12 atoms, 320 k-points, light settings) to 42 s (24 atoms, 160 k-points, light settings) on 16 vCPUs (AMD EPYC), summing to 3.0 min.", "r²SCAN relaxation, 5 runs (spin-polarised): from 13 s (12 atoms, 320 k-points, 7 steps) to 55 s (24 atoms, 350 k-points, 6 steps) on 16 vCPUs (AMD EPYC), summing to 2.4 min.", "r²SCAN single point with band energies (12 atoms, 700 k-points, bands at 138 k-points, spin-polarised): 21 s on 16 vCPUs (AMD EPYC).", "Together these used 97 vCPU-minutes."]}}